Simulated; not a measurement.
{"formula": "Rb2Zr(IO3)6", "space_group": "R-3", "property": "electronic permittivity and Born charges", "method": {"name": "HSE06 perturbation theory, with the ions held, on the structure from r²SCAN", "program": "dft", "known_error": "In our tests of HSE06 on 19 crystals without moments, the electronic permittivity was typically 2% from the measured one, and at worst 35% too low."}, "notes": ["The indices and the reflectance, at normal incidence, hold well below the gap and above the vibrations, and the polarisability is by Clausius and Mossotti's relation. A single permittivity is a mean over directions, and the single index and the reflectance follow from the mean electronic permittivity. The principal indices are listed lowest first, and the birefringence is their spread.", "Tensors have x along a and y in the plane of a and b, and a Born tensor is that of the atom at its site's listed position, with a row for each direction of the field. An element's sites are numbered in the structure's order.", "The structure's stability wasn't tested in HSE06.", "The values leave out spin–orbit coupling.", "The remaining notes are on the crystal's structure and ground state.", "The gap in r²SCAN is typically 20 to 30% too narrow, by our tests."], "structure": {"cell": {"a": 11.63, "c": 11.599}, "sites": [["Rb", "6c", 0, 0, 0.3335], ["Zr", "3a", 0, 0, 0], ["I", "18f", 0.0137, 0.3954, 0.7807], ["O", "18f", 0.0434, 0.5781, 0.3564], ["O", "18f", 0.0463, 0.1586, 0.1104], ["O", "18f", 0.0681, 0.5478, 0.122]], "relaxed_in": "r²SCAN", "starting_structure": "a measured one from the Crystallography Open Database"}, "values": {"electronic_permittivity": 3.53, "refractive_index": 1.88, "principal_refractive_indices": [1.872, 1.872, 1.892], "birefringence": 0.02, "reflectance_below_the_gap": 0.093, "electronic_polarisability_Å3_per_formula_unit": 49.4, "electronic_permittivity_tensor": [[3.5, 0, 0], [0, 3.5, 0], [0, 0, 3.58]], "born_charges_e": [{"site": "Rb", "mean": 1.34, "tensor": [[1.4, 0.01, 0], [-0.01, 1.4, 0], [0, 0, 1.21]]}, {"site": "Zr", "mean": 6.37, "tensor": [[6.92, -0.23, 0], [0.23, 6.92, 0], [0, 0, 5.25]]}, {"site": "I", "mean": 4.07, "tensor": [[3.81, 1.28, -0.08], [1.05, 4.11, 0.21], [0, -0.77, 4.29]]}, {"site": "O1", "mean": -1.62, "tensor": [[-1.02, 0.06, -0.27], [-0.11, -1.23, -0.55], [-0.55, 0.26, -2.61]]}, {"site": "O2", "mean": -2.23, "tensor": [[-1.35, 0.65, 0.31], [1.32, -3.81, -1.12], [0.37, -0.78, -1.51]]}, {"site": "O3", "mean": -1.73, "tensor": [[-1.87, 0.96, 0.57], [0.62, -1.87, -0.32], [0.79, -0.53, -1.45]]}]}, "ground_state": {"method": "r²SCAN", "program": "dft", "energy_above_hull_meV_per_atom": 0, "magnetic_order": "none"}, "run_times": {"this_property": ["HSE06 single point (27 atoms, 2×2×2 k-mesh): 15 s on 16 vCPUs (AMD EPYC).", "HSE06 DFPT permittivity and Born charges with their ground state (27 atoms, 2×2×2 k-mesh, further k-points of its own for the field's response): 76 s on 16 vCPUs (AMD EPYC).", "Together these used 24 vCPU-minutes."]}}